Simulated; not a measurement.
{"formula": "Mg3Pd7As4", "space_group": "C2/m", "property": "orbital make-up of the electronic states", "method": {"name": "r²SCAN, with Löwdin's projections of the states", "program": "our DFT code", "known_error": "In our tests on 61 crystals, our DFT code and VASP agreed within 0.05 eV on a centre and 1 point on a share nine times in ten, but another choice of orbitals often changes a share by 10 to 60% of itself, and typically moves a centre by 0.1 eV, or by 0.3 for an early metal's d and 0.7 for a metal's p."}, "notes": ["Our DFT code projects the states on free atoms' orbitals, made orthogonal by Löwdin's method, and our own script averages over energy, so counts and shares are approximate.", "A shell's centre is the mean energy of the middle 80% of its filled states, over all its element's atoms, and its marks are the means around their 10% and 90% points. Its count includes its share of the bonds, so a formally empty shell has one too.", "Energies are from the Fermi level, and states are counted down to −12 eV, or −17 for As 4s and As 4p. A shell may have gaps between its marks, so its centre is a mean and needn't be a level. Weight in a distant band can pull a mark far out, and the centre too.", "Densities of states are of both spins, and are converged to about 5%, except beside narrow peaks and in dips. Those at the Fermi level are averaged over about 0.1 eV, so beside a steep edge they take in its tail.", "The rest of the states lies in shells that aren't named, such as most elements' outer s, or in no orbital, as between the atoms. Most metals' empty p shells aren't projected on, so their neighbours' counts and shares take in part of that weight."], "values": {"filled_shells": {"Pd 4d": {"electrons_per_atom": 9.3, "centre_eV": -3.37, "lower_mark_eV": -5.3, "upper_mark_eV": -1.7}, "As 4s": {"electrons_per_atom": 1.7, "centre_eV": -11.56, "lower_mark_eV": -12.7, "upper_mark_eV": -4.2}, "As 4p": {"electrons_per_atom": 3.7, "centre_eV": -4.1, "lower_mark_eV": -6.3, "upper_mark_eV": -0.7}}, "states_at_the_fermi_level_per_eV_per_atom": 0.36, "mean_states_per_eV_per_atom_in_ranges_from_the_fermi_level": {"−1.5 to 0 eV": 0.49, "−0.3 to 0 eV": 0.41, "0 to 0.3 eV": 0.36, "0 to 1.5 eV": 0.31}, "shares_at_the_fermi_level_percent": {"As 4p": 42, "Pd 4d": 38, "As 4s": 4, "the rest": 16}, "states_at_the_fermi_level_per_eV_per_atom_of_its_element": {"Pd 4d": 0.27, "As 4s": 0.052, "As 4p": 0.53}}, "structure": {"cell": {"a": 14.281, "b": 4.2, "c": 8.513, "beta": 114.3}, "sites": [["Mg", "2a", 0, 0, 0], ["Mg", "4i", 0.3616, 0, 0.3771], ["Pd", "2c", 0, 0, 0.5], ["Pd", "4i", 0.1424, 0, 0.8538], ["Pd", "4i", 0.2693, 0, 0.6405], ["Pd", "4i", 0.4934, 0, 0.7618], ["As", "4i", 0.1168, 0, 0.3539], ["As", "4i", 0.3335, 0, 0.9661]], "relaxed_in": "r²SCAN", "starting_structure": "a calculated one from the Alexandria database"}, "ground_state": {"method": "r²SCAN", "program": "our DFT code", "energy_above_hull_meV_per_atom": 43, "magnetic_order": "none"}, "notes_on_the_results": {"notes": ["Within 1.5 eV of the Fermi level the density of states, per eV and atom and averaged over about 0.1 eV, is highest (0.74) at −1.40 eV. Within 1.5 eV of the Fermi level it is lowest (0.27) at +0.50 eV."]}, "run_times": {"this_property": ["Our DFT code, r²SCAN single point with density of states (14 atoms, 405 k-points, 2,601-point k-mesh for the density of states): 88 s on 16 vCPUs (AMD EPYC)."]}}